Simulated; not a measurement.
{"formula": "InGaP2", "space_group": "R3m", "property": "point defect", "of": {"defect": "Si on Ga's site"}, "method": {"name": "r²SCAN supercell at one k-point, searched from several starting structures in PBEsol, corrected for its size, and set against HSE06's band edges", "program": "VASP 6.6.1, with our DFT code for the band edges and the permittivity, and pydefect 0.10.1 for the correction", "known_error": "Twenty donors' levels were 0.15 eV from measured ones on average, but the seven deeper than 0.1 eV were 0.4 off and the worst 1.4; formation energies were 0.5 eV off for Schottky and Frenkel pairs, nearly all in halides, and a like calculation of neutral oxygen vacancies was 0.8 eV off."}, "notes": ["Charges from +1 to −1 were calculated, in a supercell of 48 atoms whose images lie 10.6 Å apart. There, at one mean-value k-point, away from Γ, VASP relaxed twelve defect structures with PBEsol, and then, with r²SCAN, the best at each charge that the defect held. A relaxation stops, often at its first step in the second functional, once it is predicted to gain under 4 meV more in the first or 8 meV in the second, and that gain is counted. One that runs out of steps may have up to 50 meV left. The size correction (after Kumagai and Oba) uses a static permittivity of 12.2 to 12.4 by axis.", "Only the nearest neighbours are listed, so longer bonds may be left out."], "caution": "Some of these results are doubtful; see the notes after them.", "values": {"host_band_gap_eV": 1.49, "stable_charges": [1, 0], "transition_levels": [{"charges": "+1/0", "above_valence_band_eV": 1.47, "below_conduction_band_eV": 0.01, "kind": "shallow donor"}], "formation_energy_with_fermi_level_at_valence_band_top_eV": {"+1": -0.51, "0": 0.96}, "formation_energy_with_fermi_level_in_mid_gap_eV": 0.23, "growth_for_these_energies": {"favours_the_defect": "most", "chemical_potentials_from_elements_at_0_K_eV": {"Si": 0.0, "Ga": -0.69}, "in_equilibrium_with": ["the phases into which the crystal would decompose, in its place", "solid GaP from the Materials Project", "solid SiP from the Materials Project"]}}, "structure": {"cell": {"a": 4.014, "c": 19.761}, "sites": [["In", "3a", 0, 0, 0], ["Ga", "3a", 0, 0, 0.4997], ["P", "3a", 0, 0, 0.1293], ["P", "3a", 0, 0, 0.6187]], "relaxed_in": "r²SCAN", "starting_structure": "a calculated one from the Materials Project"}, "ground_state": {"method": "r²SCAN", "program": "our DFT code", "energy_above_hull_meV_per_atom": 42, "magnetic_order": "none"}, "notes_on_the_results": {"notes": ["Aligned by the mean electrostatic potential, HSE06's valence-band top lies 0.25 eV below r²SCAN's, and its conduction-band bottom 0.17 eV above r²SCAN's, whose gap is 1.07 eV with the supercell's settings. Unless it is said below, a deep level stays put while those edges move, so its depth changes by that edge's shift.", "The level (+1/0) is shallow: no deeper state of its electron was found by a search that began in PBEsol, and a hydrogen-like model with a calculated band mass of 0.13 free-electron masses binds it by roughly 0.012 eV.", "At a charge of +1, it has 4 P at 2.26 to 2.35 Å, where Ga had 4 P at 2.35 to 2.43 Å.", "These energies put the crystal 42 meV per atom above its competing phases of other formulas, so it is taken as level with them, which narrows the chemical potentials' range or fixes them.", "With the Fermi level at the valence-band top, the formation energy is 3.33 eV at a charge of −1. By these runs that charge is never stable, and in a larger cell the defect may not keep it.", "With the Fermi level less than 0.51 eV above the valence-band top its energy is below zero, so it would form until it had pushed the Fermi level back.", "The remaining notes are on the crystal's structure and ground state.", "Another structure of this formula, one from Alexandria in space group I-42d, lies 30 meV per atom below the crystal.", "At its size, the gap in r²SCAN is typically 20 to 40% too narrow, by our tests, and can be under half the real one."]}, "run_times": {"this_property": ["Our DFT code, r²SCAN single point (4 atoms, 108 k-points): 6 s on 4 vCPUs (AMD EPYC).", "Our DFT code, HSE06 single point with band energies (4 atoms, 196 k-points, bands at 1 k-point): 26 s on 16 vCPUs (AMD EPYC).", "Our DFT code, r²SCAN single point with band energies (4 atoms, 196 k-points, bands at 4 k-points): 5 s on 4 vCPUs (AMD EPYC).", "Our DFT code, r²SCAN DFPT Γ-point phonons, permittivity and Born charges with their ground state (4 atoms, 256 k-points, 864-point k-mesh for the density and further k-points of its own for the field's response): 25 s on 16 vCPUs (AMD EPYC).", "pydefect, finite-size charge corrections, 11 runs: 2 to 3 s each on 4 vCPUs (AMD EPYC), summing to 26 s.", "Its runs, timed or not, include those on the perfect crystal, and any on an element, but not those behind its hull of competing phases."]}}